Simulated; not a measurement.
{"material": "amorphous Be₀.₅Ta₀.₅O₁.₅N₀.₁₇ on GaN", "family": "amorphous insulators on GaN and silicon carbide", "design": {"channel": "GaN", "host": "Be", "guest": "Ta", "share": 0.5, "nitrogen": 0.1}, "what": "one periodic stack of amorphous Be₀.₅Ta₀.₅O₁.₅N₀.₁₇ and GaN(0001), with two interfaces", "formula": "Be22Ga120Ta22H18N128O74", "method": "Quenched from the melt with the learned potential PET-MAD, and partly relaxed in r²SCAN with the channel's inner planes held. The barriers use this stack's line-up, HSE06 edges for the channel, and dielectric-dependent PBE0 edges for the vibrating glass. The channel is two mirrored halves, whose backs are capped with hydrogen and face each other across a gap.", "check_against_measurements": {"summary": "Barriers for holes were compared with 18 photoemission values from three groups, mostly of simple oxides on GaN. A change of insulator within one group's values was 0.63 eV off, against 1.03 eV for predicting no change, but among the metal oxides alone it was hardly better than predicting no change. Barriers for electrons failed the same check (1.6 eV off, no better than no change), and oxynitrides, the interface's own dipole and the other properties are unchecked.", "properties": {"barrier for holes": {"bar": "missed, with an error in a change of 0.63 eV, where 0.5 was allowed and predicting no change gives 1.03", "least_change_taken_as_resolved": "0.65 eV"}}, "failed": {"barrier for electrons": "an error in a change of 1.63 eV, against a bar of 0.50 and 1.60 for predicting no change"}}, "known_limit": "Against 12 measured cases on GaN and SiC, ten of this method's conduction edges were within about 0.8 eV, as often high as low. MgO's was about 3 eV too low, and that of an oxide of Al and Ti 1.5 eV too high. So a change in the barrier for electrons between insulators was no better than predicting none.", "caveats": ["By our own rule, a cell is partly crystallised if its cations' strongest Bragg peak is over half a perfect crystal's. Glassy ones have 0.15 to 0.4 of it, and some lie between.", "The hybrid's gaps of these glasses can miss those of real films by about 2 eV either way. Silica's is 9.9 eV against a measured 8.9 (Afanas'ev and Stesmans, 2000), and MgO's barriers on GaN are 2.3 eV for holes and 0.1 for electrons, against a measured 1.2 and 2.8 (Supardan and colleagues, 2019)."], "against_photoemission": "This very pair wasn't compared. In the check's Ta₂O₅ on GaN, the insulator's conduction edge over the channel's valence edge is 0.78 eV above one group's measured value, and the barrier for holes is 0.44 eV above one group's measured value. Nitrogen moves the valence edge, and this design may miss by another amount.", "quench_ps": 14.1, "partly_crystallised": false, "strongest_bragg_peak_of_the_cations": 0.153, "barriers_ev": {"electrons": 1.494, "holes": 0.655}, "r2scan_gap_at_one_k_point_ev": 2.355, "largest_force_left_ev_angstrom": 0.048, "structure_from_learned_potential": {"lattice_angstrom": [[9.567, 5.524, 0.0], [-9.567, 5.524, 0.0], [0.0, 0.0, 45.185]], "sites_fractional": [["Ga", 0.9967, 0.4999, 0.6208], ["Ga", 0.1642, 0.8381, 0.6188], ["Ga", 0.0037, 0.0114, 0.621], ["Ga", 0.1687, 0.3383, 0.619], ["Ga", 0.3293, 0.672, 0.6198], ["Ga", 0.3289, 0.1708, 0.6219], ["Ga", 0.5056, 0.5062, 0.6209], ["Ga", 0.6687, 0.8387, 0.6194], ["Ga", 0.4933, 0.0137, 0.6236], ["Ga", 0.6703, 0.3379, 0.6222], ["Ga", 0.8389, 0.6765, 0.6206], ["Ga", 0.8278, 0.1666, 0.6184], ["N", 0.1606, 0.6674, 0.6057], ["N", 0.329, 0.0056, 0.6058], ["N", 0.169, 0.1744, 0.6054], ["N", 0.3379, 0.5071, 0.607], ["N", 0.4992, 0.8431, 0.6095], ["N", 0.5016, 0.3359, 0.6083], ["N", 0.6702, 0.6727, 0.606], ["N", 0.8338, 0.0038, 0.6054], ["N", 0.6613, 0.1688, 0.6064], ["N", 0.8337, 0.5059, 0.6072], ["N", 0.0003, 0.8435, 0.6062], ["N", 0.9989, 0.3347, 0.6065], ["Ga", 0.1654, 0.6664, 0.563], ["Ga", 0.3333, 0.0011, 0.5633], ["Ga", 0.1672, 0.167, 0.563], ["Ga", 0.3346, 0.501, 0.5635], ["Ga", 0.5001, 0.8356, 0.5644], ["Ga", 0.5002, 0.3331, 0.5643], ["Ga", 0.6674, 0.6673, 0.5632], ["Ga", 0.834, 0.0003, 0.5629], ["Ga", 0.6649, 0.1664, 0.5635], ["Ga", 0.8332, 0.5005, 0.5637], ["Ga", 0.9999, 0.8349, 0.5633], ["Ga", 1.0, 0.3335, 0.5631], ["N", 0.0, 0.5, 0.5493], ["N", 0.1667, 0.8333, 0.5493], ["N", 0.0, 0.0, 0.5493], ["N", 0.1667, 0.3333, 0.5493], ["N", 0.3333, 0.6667, 0.5493], ["N", 0.3333, 0.1667, 0.5493], ["N", 0.5, 0.5, 0.5493], ["N", 0.6667, 0.8333, 0.5493], ["N", 0.5, 0.0, 0.5493], ["N", 0.6667, 0.3333, 0.5493], ["N", 0.8333, 0.6667, 0.5493], ["N", 0.8333, 0.1667, 0.5493], ["Ga", 0.0, 0.5, 0.506], ["Ga", 0.1667, 0.8333, 0.506], ["Ga", 0.0, 0.0, 0.506], ["Ga", 0.1667, 0.3333, 0.506], ["Ga", 0.3333, 0.6667, 0.506], ["Ga", 0.3333, 0.1667, 0.506], ["Ga", 0.5, 0.5, 0.506], ["Ga", 0.6667, 0.8333, 0.506], ["Ga", 0.5, 0.0, 0.506], ["Ga", 0.6667, 0.3333, 0.506], ["Ga", 0.8333, 0.6667, 0.506], ["Ga", 0.8333, 0.1667, 0.506], ["N", 0.1667, 0.6667, 0.4918], ["N", 0.3333, 1.0, 0.4918], ["N", 0.1667, 0.1667, 0.4918], ["N", 0.3333, 0.5, 0.4918], ["N", 0.5, 0.8333, 0.4918], ["N", 0.5, 0.3333, 0.4918], ["N", 0.6667, 0.6667, 0.4918], ["N", 0.8333, 1.0, 0.4918], ["N", 0.6667, 0.1667, 0.4918], ["N", 0.8333, 0.5, 0.4918], ["N", 0.0, 0.8333, 0.4918], ["N", 1.0, 0.3333, 0.4918], ["Ga", 0.1667, 0.6667, 0.4485], ["Ga", 0.3333, 1.0, 0.4485], ["Ga", 0.1667, 0.1667, 0.4485], ["Ga", 0.3333, 0.5, 0.4485], ["Ga", 0.5, 0.8333, 0.4485], ["Ga", 0.5, 0.3333, 0.4485], ["Ga", 0.6667, 0.6667, 0.4485], ["Ga", 0.8333, 1.0, 0.4485], ["Ga", 0.6667, 0.1667, 0.4485], ["Ga", 0.8333, 0.5, 0.4485], ["Ga", 0.0, 0.8333, 0.4485], ["Ga", 1.0, 0.3333, 0.4485], ["N", 0.0, 0.5, 0.4344], ["N", 0.1667, 0.8333, 0.4344], ["N", 0.0, 0.0, 0.4344], ["N", 0.1667, 0.3333, 0.4344], ["N", 0.3333, 0.6667, 0.4344], ["N", 0.3333, 0.1667, 0.4344], ["N", 0.5, 0.5, 0.4344], ["N", 0.6667, 0.8333, 0.4344], ["N", 0.5, 0.0, 0.4344], ["N", 0.6667, 0.3333, 0.4344], ["N", 0.8333, 0.6667, 0.4344], ["N", 0.8333, 0.1667, 0.4344], ["Ga", 0.0, 0.5, 0.391], ["Ga", 0.1667, 0.8333, 0.391], ["Ga", 0.0, 0.0, 0.391], ["Ga", 0.1667, 0.3333, 0.391], ["Ga", 0.3333, 0.6667, 0.391], ["Ga", 0.3333, 0.1667, 0.391], ["Ga", 0.5, 0.5, 0.391], ["Ga", 0.6667, 0.8333, 0.391], ["Ga", 0.5, 0.0, 0.391], ["Ga", 0.6667, 0.3333, 0.391], ["Ga", 0.8333, 0.6667, 0.391], ["Ga", 0.8333, 0.1667, 0.391], ["N", 0.1667, 0.6667, 0.3769], ["N", 0.3333, 1.0, 0.3769], ["N", 0.1667, 0.1667, 0.3769], ["N", 0.3333, 0.5, 0.3769], ["N", 0.5, 0.8333, 0.3769], ["N", 0.5, 0.3333, 0.3769], ["N", 0.6667, 0.6667, 0.3769], ["N", 0.8333, 1.0, 0.3769], ["N", 0.6667, 0.1667, 0.3769], ["N", 0.8333, 0.5, 0.3769], ["N", 0.0, 0.8333, 0.3769], ["N", 1.0, 0.3333, 0.3769], ["H", 0.3333, 1.0, 0.3543], ["H", 0.1667, 0.1667, 0.3543], ["H", 0.3333, 0.5, 0.3543], ["H", 0.5, 0.8333, 0.3543], ["H", 0.6667, 0.6667, 0.3543], ["H", 0.6667, 0.1667, 0.3543], ["H", 0.8333, 0.5, 0.3543], ["H", 0.0, 0.8333, 0.3543], ["H", 1.0, 0.3333, 0.3543], ["Ga", 0.9971, 0.4961, 0.9986], ["Ga", 0.1662, 0.8357, 0.001], ["Ga", 0.0002, 0.0024, 0.0072], ["Ga", 0.1647, 0.3293, 0.9985], ["Ga", 0.327, 0.658, 0.9996], ["Ga", 0.3362, 0.1653, 0.9998], ["Ga", 0.4923, 0.4897, 0.9977], ["Ga", 0.6636, 0.8308, 0.0004], ["Ga", 0.4972, 0.9955, 0.9999], ["Ga", 0.6687, 0.3275, 0.0008], ["Ga", 0.8334, 0.6682, 0.0006], ["Ga", 0.8333, 0.1636, 0.0017], ["N", 0.1626, 0.6666, 0.0131], ["N", 0.3323, 0.9992, 0.0148], ["N", 0.1733, 0.1706, 0.0152], ["N", 0.3314, 0.4936, 0.014], ["N", 0.4937, 0.8262, 0.0136], ["N", 0.5026, 0.3309, 0.0135], ["N", 0.6605, 0.6595, 0.0122], ["N", 0.8278, 0.995, 0.0163], ["N", 0.6641, 0.1583, 0.0153], ["N", 0.8335, 0.501, 0.0135], ["N", 0.9997, 0.8321, 0.0159], ["N", 0.002, 0.3334, 0.0145], ["Ga", 0.1661, 0.6664, 0.0569], ["Ga", 0.3335, 0.0004, 0.0576], ["Ga", 0.1696, 0.1695, 0.0581], ["Ga", 0.3333, 0.4989, 0.057], ["Ga", 0.4987, 0.8324, 0.057], ["Ga", 0.5005, 0.3334, 0.057], ["Ga", 0.6652, 0.6651, 0.0566], ["Ga", 0.8312, 0.9994, 0.0587], ["Ga", 0.6661, 0.1652, 0.0578], ["Ga", 0.8339, 0.5001, 0.0571], ["Ga", 0.0003, 0.8321, 0.0586], ["Ga", 0.0012, 0.3339, 0.0573], ["N", 0.0, 0.5, 0.0716], ["N", 0.1667, 0.8333, 0.0716], ["N", 0.0, 0.0, 0.0716], ["N", 0.1667, 0.3333, 0.0716], ["N", 0.3333, 0.6667, 0.0716], ["N", 0.3333, 0.1667, 0.0716], ["N", 0.5, 0.5, 0.0716], ["N", 0.6667, 0.8333, 0.0716], ["N", 0.5, 0.0, 0.0716], ["N", 0.6667, 0.3333, 0.0716], ["N", 0.8333, 0.6667, 0.0716], ["N", 0.8333, 0.1667, 0.0716], ["Ga", 0.0, 0.5, 0.115], ["Ga", 0.1667, 0.8333, 0.115], ["Ga", 0.0, 0.0, 0.115], ["Ga", 0.1667, 0.3333, 0.115], ["Ga", 0.3333, 0.6667, 0.115], ["Ga", 0.3333, 0.1667, 0.115], ["Ga", 0.5, 0.5, 0.115], ["Ga", 0.6667, 0.8333, 0.115], ["Ga", 0.5, 0.0, 0.115], ["Ga", 0.6667, 0.3333, 0.115], ["Ga", 0.8333, 0.6667, 0.115], ["Ga", 0.8333, 0.1667, 0.115], ["N", 0.1667, 0.6667, 0.1291], ["N", 0.3333, 1.0, 0.1291], ["N", 0.1667, 0.1667, 0.1291], ["N", 0.3333, 0.5, 0.1291], ["N", 0.5, 0.8333, 0.1291], ["N", 0.5, 0.3333, 0.1291], ["N", 0.6667, 0.6667, 0.1291], ["N", 0.8333, 1.0, 0.1291], ["N", 0.6667, 0.1667, 0.1291], ["N", 0.8333, 0.5, 0.1291], ["N", 0.0, 0.8333, 0.1291], ["N", 1.0, 0.3333, 0.1291], ["Ga", 0.1667, 0.6667, 0.1724], ["Ga", 0.3333, 1.0, 0.1724], ["Ga", 0.1667, 0.1667, 0.1724], ["Ga", 0.3333, 0.5, 0.1724], ["Ga", 0.5, 0.8333, 0.1724], ["Ga", 0.5, 0.3333, 0.1724], ["Ga", 0.6667, 0.6667, 0.1724], ["Ga", 0.8333, 1.0, 0.1724], ["Ga", 0.6667, 0.1667, 0.1724], ["Ga", 0.8333, 0.5, 0.1724], ["Ga", 0.0, 0.8333, 0.1724], ["Ga", 1.0, 0.3333, 0.1724], ["N", 0.0, 0.5, 0.1866], ["N", 0.1667, 0.8333, 0.1866], ["N", 0.0, 0.0, 0.1866], ["N", 0.1667, 0.3333, 0.1866], ["N", 0.3333, 0.6667, 0.1866], ["N", 0.3333, 0.1667, 0.1866], ["N", 0.5, 0.5, 0.1866], ["N", 0.6667, 0.8333, 0.1866], ["N", 0.5, 0.0, 0.1866], ["N", 0.6667, 0.3333, 0.1866], ["N", 0.8333, 0.6667, 0.1866], ["N", 0.8333, 0.1667, 0.1866], ["Ga", 0.0, 0.5, 0.2299], ["Ga", 0.1667, 0.8333, 0.2299], ["Ga", 0.0, 0.0, 0.2299], ["Ga", 0.1667, 0.3333, 0.2299], ["Ga", 0.3333, 0.6667, 0.2299], ["Ga", 0.3333, 0.1667, 0.2299], ["Ga", 0.5, 0.5, 0.2299], ["Ga", 0.6667, 0.8333, 0.2299], ["Ga", 0.5, 0.0, 0.2299], ["Ga", 0.6667, 0.3333, 0.2299], ["Ga", 0.8333, 0.6667, 0.2299], ["Ga", 0.8333, 0.1667, 0.2299], ["N", 0.1667, 0.6667, 0.2441], ["N", 0.3333, 1.0, 0.2441], ["N", 0.1667, 0.1667, 0.2441], ["N", 0.3333, 0.5, 0.2441], ["N", 0.5, 0.8333, 0.2441], ["N", 0.5, 0.3333, 0.2441], ["N", 0.6667, 0.6667, 0.2441], ["N", 0.8333, 1.0, 0.2441], ["N", 0.6667, 0.1667, 0.2441], ["N", 0.8333, 0.5, 0.2441], ["N", 0.0, 0.8333, 0.2441], ["N", 1.0, 0.3333, 0.2441], ["H", 0.3333, 1.0, 0.2667], ["H", 0.1667, 0.1667, 0.2667], ["H", 0.3333, 0.5, 0.2667], ["H", 0.5, 0.8333, 0.2667], ["H", 0.6667, 0.6667, 0.2667], ["H", 0.6667, 0.1667, 0.2667], ["H", 0.8333, 0.5, 0.2667], ["H", 0.0, 0.8333, 0.2667], ["H", 1.0, 0.3333, 0.2667], ["O", 0.8538, 0.1423, 0.7095], ["O", 0.2938, 0.5522, 0.713], ["O", 0.4359, 0.4471, 0.7365], ["O", 0.018, 0.3914, 0.7118], ["O", 0.1463, 0.2945, 0.9555], ["Be", 0.7035, 0.4365, 0.7327], ["O", 0.7323, 0.7556, 0.7569], ["O", 0.439, 0.0401, 0.662], ["O", 0.1871, 0.353, 0.6613], ["O", 0.9831, 0.8296, 0.902], ["O", 0.8653, 0.1693, 0.962], ["Be", 0.8267, 0.7423, 0.883], ["N", 0.0196, 0.0699, 0.6614], ["O", 0.978, 0.6683, 0.8207], ["Be", 0.371, 0.7125, 0.7731], ["O", 0.4771, 0.6753, 0.7577], ["Ta", 0.8291, 0.3047, 0.6875], ["Be", 0.433, 0.5871, 0.7269], ["Ta", 0.7946, 0.272, 0.9326], ["O", 0.885, 0.8664, 0.8561], ["Be", 0.4049, 0.1494, 0.6808], ["O", 0.2579, 0.7332, 0.7582], ["O", 0.1998, 0.8901, 0.8125], ["O", 0.0088, 0.0265, 0.967], ["O", 0.4381, 0.4285, 0.958], ["O", 0.7423, 0.3797, 0.8078], ["O", 0.0034, 0.7515, 0.763], ["O", 0.872, 0.6987, 0.6618], ["Be", 0.5284, 0.7973, 0.8699], ["Ta", 0.7287, 0.0493, 0.7789], ["O", 0.1963, 0.6304, 0.9069], ["O", 0.9873, 0.4619, 0.6623], ["Ta", 0.2417, 0.3218, 0.8022], ["Be", 0.6137, 0.7897, 0.7398], ["O", 0.3187, 0.2244, 0.7787], ["O", 0.6202, 0.3682, 0.8549], ["Ta", 0.6926, 0.8834, 0.9203], ["O", 0.1359, 0.9727, 0.7362], ["O", 0.7141, 0.8482, 0.6599], ["Be", 0.5075, 0.9794, 0.9286], ["O", 0.3416, 0.1543, 0.9574], ["O", 0.1593, 0.0943, 0.916], ["O", 0.4128, 0.3221, 0.8949], ["Ta", 0.0059, 0.8846, 0.9424], ["Ta", 0.31, 0.8101, 0.8895], ["O", 0.8728, 0.7265, 0.9608], ["O", 0.3618, 0.3258, 0.8415], ["O", 0.6689, 0.0771, 0.9217], ["O", 0.2556, 0.4166, 0.9079], ["Ta", 0.8202, 0.0678, 0.8508], ["Ta", 0.3346, 0.4479, 0.8676], ["Be", 0.0444, 0.8083, 0.796], ["Be", 0.4499, 0.2736, 0.8591], ["Be", 0.972, 0.1311, 0.9485], ["O", 0.8009, 0.5952, 0.8712], ["Ta", 0.6958, 0.6634, 0.6858], ["O", 0.4142, 0.1989, 0.7136], ["O", 0.6604, 0.8428, 0.96], ["O", 0.1594, 0.8317, 0.6594], ["Be", 0.122, 0.77, 0.8346], ["O", 0.307, 0.186, 0.6625], ["N", 0.4655, 0.6317, 0.8604], ["Be", 0.4557, 0.8804, 0.8201], ["O", 0.6458, 0.9397, 0.747], ["O", 0.1665, 0.7873, 0.866], ["O", 0.7141, 0.7411, 0.9058], ["Be", 0.0196, 0.7326, 0.6759], ["N", 0.715, 0.655, 0.8126], ["O", 0.3132, 0.9045, 0.7084], ["O", 0.2694, 0.5888, 0.9621], ["Be", 0.3054, 0.9079, 0.6754], ["Be", 0.3289, 0.002, 0.9477], ["Be", 0.831, 0.8352, 0.8209], ["O", 0.433, 0.1325, 0.8418], ["O", 0.9859, 0.4652, 0.9579], ["Ta", 0.0497, 0.0144, 0.8799], ["O", 0.8962, 0.006, 0.9213], ["Ta", 0.1382, 0.4763, 0.9331], ["N", 0.5732, 0.0378, 0.8029], ["O", 0.6857, 0.9222, 0.8736], ["O", 0.6951, 0.3, 0.9627], ["Ta", 0.7852, 0.5477, 0.8292], ["O", 0.7459, 0.3668, 0.9058], ["N", 0.761, 0.1987, 0.8509], ["O", 0.2822, 0.6547, 0.6593], ["O", 0.4505, 0.9776, 0.9607], ["O", 0.9745, 0.3277, 0.9138], ["N", 0.7976, 0.9788, 0.8121], ["Ta", 0.1752, 0.4964, 0.6825], ["O", 0.4884, 0.8235, 0.91], ["Ta", 0.3158, 0.2558, 0.7369], ["O", 0.722, 0.5528, 0.711], ["Ta", 0.5963, 0.5834, 0.7761], ["O", 0.9604, 0.8921, 0.7973], ["Be", 0.2782, 0.0237, 0.8319], ["O", 0.9978, 0.1493, 0.8698], ["O", 0.708, 0.3273, 0.6615], ["Ta", 0.3167, 0.2891, 0.9319], ["Ta", 0.0091, 0.252, 0.7435], ["O", 0.6477, 0.4581, 0.7632], ["O", 0.1657, 0.882, 0.9587], ["O", 0.8581, 0.238, 0.7682], ["O", 0.1592, 0.2246, 0.7123], ["Be", 0.712, 0.4406, 0.8831], ["Be", 0.1745, 0.2007, 0.6751], ["O", 0.5762, 0.704, 0.7093], ["Ta", 0.1692, 0.8016, 0.7346], ["O", 0.1851, 0.0454, 0.8546], ["Be", 0.397, 0.6089, 0.8235], ["O", 0.0459, 0.6821, 0.7059], ["O", 0.8619, 0.871, 0.7084], ["O", 0.4367, 0.8626, 0.8559], ["O", 0.7982, 0.1416, 0.6591], ["O", 0.4326, 0.5125, 0.801], ["O", 0.3988, 0.7347, 0.807], ["O", 0.2275, 0.4523, 0.8345], ["N", 0.9471, 0.0596, 0.7596], ["O", 0.3582, 0.9686, 0.9131], ["Be", 0.9683, 0.0406, 0.7967], ["O", 0.0798, 0.166, 0.8142], ["Ta", 0.943, 0.8887, 0.7488], ["Ta", 0.8541, 0.0109, 0.6812], ["Ta", 0.6264, 0.2066, 0.8275], ["O", 0.7461, 0.332, 0.7199], ["O", 0.5606, 0.5388, 0.6601], ["N", 0.1695, 0.3562, 0.7666]]}, "structure_after_r2scan": {"lattice_angstrom": [[9.567, 5.524, 0.0], [-9.567, 5.524, 0.0], [0.0, 0.0, 45.185]], "sites_fractional": [["Ga", 0.9977, 0.4986, 0.621], ["Ga", 0.1654, 0.837, 0.619], ["Ga", 0.0048, 0.0104, 0.621], ["Ga", 0.1696, 0.3373, 0.6191], ["Ga", 0.33, 0.6702, 0.62], ["Ga", 0.3301, 0.1699, 0.6217], ["Ga", 0.5071, 0.5053, 0.621], ["Ga", 0.6698, 0.8374, 0.6195], ["Ga", 0.4943, 0.0123, 0.6235], ["Ga", 0.6718, 0.3366, 0.6223], ["Ga", 0.8402, 0.6753, 0.6206], ["Ga", 0.828, 0.165, 0.6187], ["N", 0.1616, 0.6663, 0.6058], ["N", 0.33, 0.0046, 0.6058], ["N", 0.1699, 0.1738, 0.6054], ["N", 0.3392, 0.5061, 0.607], ["N", 0.5, 0.8417, 0.6094], ["N", 0.5032, 0.3354, 0.6082], ["N", 0.6716, 0.6718, 0.606], ["N", 0.8347, 0.0029, 0.6054], ["N", 0.6624, 0.1677, 0.6063], ["N", 0.8351, 0.5049, 0.6073], ["N", 0.0016, 0.8424, 0.6062], ["N", 0.9994, 0.3333, 0.6066], ["Ga", 0.1653, 0.6663, 0.5631], ["Ga", 0.3333, 0.001, 0.5634], ["Ga", 0.1673, 0.167, 0.563], ["Ga", 0.3347, 0.5008, 0.5636], ["Ga", 0.5002, 0.8356, 0.5645], ["Ga", 0.5005, 0.3331, 0.5644], ["Ga", 0.6677, 0.6672, 0.5633], ["Ga", 0.8342, 0.0004, 0.563], ["Ga", 0.665, 0.1664, 0.5636], ["Ga", 0.8334, 0.5005, 0.5639], ["Ga", 0.0001, 0.8348, 0.5634], ["Ga", 1.0, 0.3334, 0.5633], ["N", 0.0, 0.5, 0.5493], ["N", 0.1667, 0.8333, 0.5493], ["N", 0.0, 0.0, 0.5493], ["N", 0.1667, 0.3333, 0.5493], ["N", 0.3333, 0.6667, 0.5493], ["N", 0.3333, 0.1667, 0.5493], ["N", 0.5, 0.5, 0.5493], ["N", 0.6667, 0.8333, 0.5493], ["N", 0.5, 0.0, 0.5493], ["N", 0.6667, 0.3333, 0.5493], ["N", 0.8333, 0.6667, 0.5493], ["N", 0.8333, 0.1667, 0.5493], ["Ga", 0.0, 0.5, 0.506], ["Ga", 0.1667, 0.8333, 0.506], ["Ga", 0.0, 0.0, 0.506], ["Ga", 0.1667, 0.3333, 0.506], ["Ga", 0.3333, 0.6667, 0.506], ["Ga", 0.3333, 0.1667, 0.506], ["Ga", 0.5, 0.5, 0.506], ["Ga", 0.6667, 0.8333, 0.506], ["Ga", 0.5, 0.0, 0.506], ["Ga", 0.6667, 0.3333, 0.506], ["Ga", 0.8333, 0.6667, 0.506], ["Ga", 0.8333, 0.1667, 0.506], ["N", 0.1667, 0.6667, 0.4918], ["N", 0.3333, 1.0, 0.4918], ["N", 0.1667, 0.1667, 0.4918], ["N", 0.3333, 0.5, 0.4918], ["N", 0.5, 0.8333, 0.4918], ["N", 0.5, 0.3333, 0.4918], ["N", 0.6667, 0.6667, 0.4918], ["N", 0.8333, 1.0, 0.4918], ["N", 0.6667, 0.1667, 0.4918], ["N", 0.8333, 0.5, 0.4918], ["N", 0.0, 0.8333, 0.4918], ["N", 1.0, 0.3333, 0.4918], ["Ga", 0.1667, 0.6667, 0.4485], ["Ga", 0.3333, 1.0, 0.4485], ["Ga", 0.1667, 0.1667, 0.4485], ["Ga", 0.3333, 0.5, 0.4485], ["Ga", 0.5, 0.8333, 0.4485], ["Ga", 0.5, 0.3333, 0.4485], ["Ga", 0.6667, 0.6667, 0.4485], ["Ga", 0.8333, 1.0, 0.4485], ["Ga", 0.6667, 0.1667, 0.4485], ["Ga", 0.8333, 0.5, 0.4485], ["Ga", 0.0, 0.8333, 0.4485], ["Ga", 1.0, 0.3333, 0.4485], ["N", 0.0, 0.5, 0.4344], ["N", 0.1667, 0.8333, 0.4344], ["N", 0.0, 0.0, 0.4344], ["N", 0.1667, 0.3333, 0.4344], ["N", 0.3333, 0.6667, 0.4344], ["N", 0.3333, 0.1667, 0.4344], ["N", 0.5, 0.5, 0.4344], ["N", 0.6667, 0.8333, 0.4344], ["N", 0.5, 0.0, 0.4344], ["N", 0.6667, 0.3333, 0.4344], ["N", 0.8333, 0.6667, 0.4344], ["N", 0.8333, 0.1667, 0.4344], ["Ga", 0.0, 0.5, 0.391], ["Ga", 0.1667, 0.8333, 0.391], ["Ga", 0.0, 0.0, 0.391], ["Ga", 0.1667, 0.3333, 0.391], ["Ga", 0.3333, 0.6667, 0.391], ["Ga", 0.3333, 0.1667, 0.391], ["Ga", 0.5, 0.5, 0.391], ["Ga", 0.6667, 0.8333, 0.391], ["Ga", 0.5, 0.0, 0.391], ["Ga", 0.6667, 0.3333, 0.391], ["Ga", 0.8333, 0.6667, 0.391], ["Ga", 0.8333, 0.1667, 0.391], ["N", 0.1667, 0.6667, 0.3769], ["N", 0.3333, 1.0, 0.3769], ["N", 0.1667, 0.1667, 0.3769], ["N", 0.3333, 0.5, 0.3769], ["N", 0.5, 0.8333, 0.3769], ["N", 0.5, 0.3333, 0.3769], ["N", 0.6667, 0.6667, 0.3769], ["N", 0.8333, 1.0, 0.3769], ["N", 0.6667, 0.1667, 0.3769], ["N", 0.8333, 0.5, 0.3769], ["N", 0.0, 0.8333, 0.3769], ["N", 1.0, 0.3333, 0.3769], ["H", 0.3333, 1.0, 0.3543], ["H", 0.1667, 0.1667, 0.3543], ["H", 0.3333, 0.5, 0.3543], ["H", 0.5, 0.8333, 0.3543], ["H", 0.6667, 0.6667, 0.3543], ["H", 0.6667, 0.1667, 0.3543], ["H", 0.8333, 0.5, 0.3543], ["H", 0.0, 0.8333, 0.3543], ["H", 1.0, 0.3333, 0.3543], ["Ga", 0.9985, 0.4949, 0.9986], ["Ga", 0.1674, 0.8341, 0.0014], ["Ga", 0.0, 0.0012, 0.0066], ["Ga", 0.1672, 0.3295, 0.999], ["Ga", 0.3286, 0.6579, 0.9992], ["Ga", 0.3367, 0.1632, 0.9999], ["Ga", 0.4943, 0.4884, 0.9973], ["Ga", 0.6642, 0.8291, 0.0005], ["Ga", 0.4983, 0.9951, 0.0], ["Ga", 0.6698, 0.3261, 0.0005], ["Ga", 0.8339, 0.6659, 0.0007], ["Ga", 0.8339, 0.1626, 0.0018], ["N", 0.1638, 0.6651, 0.0133], ["N", 0.333, 0.998, 0.0151], ["N", 0.1729, 0.1682, 0.015], ["N", 0.3342, 0.494, 0.014], ["N", 0.4951, 0.8258, 0.0135], ["N", 0.5034, 0.3291, 0.0135], ["N", 0.6619, 0.6583, 0.0124], ["N", 0.8285, 0.9937, 0.0163], ["N", 0.6654, 0.1577, 0.0154], ["N", 0.8346, 0.4993, 0.0135], ["N", 0.0004, 0.8314, 0.0158], ["N", 0.003, 0.3318, 0.0145], ["Ga", 0.1662, 0.6661, 0.0569], ["Ga", 0.3336, 0.0003, 0.0578], ["Ga", 0.1693, 0.1691, 0.058], ["Ga", 0.3337, 0.4991, 0.0569], ["Ga", 0.4989, 0.8323, 0.0569], ["Ga", 0.5007, 0.3333, 0.0569], ["Ga", 0.6652, 0.6648, 0.0566], ["Ga", 0.8313, 0.9993, 0.0587], ["Ga", 0.6661, 0.1651, 0.0578], ["Ga", 0.834, 0.4999, 0.057], ["Ga", 0.0002, 0.8322, 0.0585], ["Ga", 0.0012, 0.3337, 0.0573], ["N", 0.0, 0.5, 0.0716], ["N", 0.1667, 0.8333, 0.0716], ["N", 0.0, 0.0, 0.0716], ["N", 0.1667, 0.3333, 0.0716], ["N", 0.3333, 0.6667, 0.0716], ["N", 0.3333, 0.1667, 0.0716], ["N", 0.5, 0.5, 0.0716], ["N", 0.6667, 0.8333, 0.0716], ["N", 0.5, 0.0, 0.0716], ["N", 0.6667, 0.3333, 0.0716], ["N", 0.8333, 0.6667, 0.0716], ["N", 0.8333, 0.1667, 0.0716], ["Ga", 0.0, 0.5, 0.115], ["Ga", 0.1667, 0.8333, 0.115], ["Ga", 0.0, 0.0, 0.115], ["Ga", 0.1667, 0.3333, 0.115], ["Ga", 0.3333, 0.6667, 0.115], ["Ga", 0.3333, 0.1667, 0.115], ["Ga", 0.5, 0.5, 0.115], ["Ga", 0.6667, 0.8333, 0.115], ["Ga", 0.5, 0.0, 0.115], ["Ga", 0.6667, 0.3333, 0.115], ["Ga", 0.8333, 0.6667, 0.115], ["Ga", 0.8333, 0.1667, 0.115], ["N", 0.1667, 0.6667, 0.1291], ["N", 0.3333, 1.0, 0.1291], ["N", 0.1667, 0.1667, 0.1291], ["N", 0.3333, 0.5, 0.1291], ["N", 0.5, 0.8333, 0.1291], ["N", 0.5, 0.3333, 0.1291], ["N", 0.6667, 0.6667, 0.1291], ["N", 0.8333, 1.0, 0.1291], ["N", 0.6667, 0.1667, 0.1291], ["N", 0.8333, 0.5, 0.1291], ["N", 0.0, 0.8333, 0.1291], ["N", 1.0, 0.3333, 0.1291], ["Ga", 0.1667, 0.6667, 0.1724], ["Ga", 0.3333, 1.0, 0.1724], ["Ga", 0.1667, 0.1667, 0.1724], ["Ga", 0.3333, 0.5, 0.1724], ["Ga", 0.5, 0.8333, 0.1724], ["Ga", 0.5, 0.3333, 0.1724], ["Ga", 0.6667, 0.6667, 0.1724], ["Ga", 0.8333, 1.0, 0.1724], ["Ga", 0.6667, 0.1667, 0.1724], ["Ga", 0.8333, 0.5, 0.1724], ["Ga", 0.0, 0.8333, 0.1724], ["Ga", 1.0, 0.3333, 0.1724], ["N", 0.0, 0.5, 0.1866], ["N", 0.1667, 0.8333, 0.1866], ["N", 0.0, 0.0, 0.1866], ["N", 0.1667, 0.3333, 0.1866], ["N", 0.3333, 0.6667, 0.1866], ["N", 0.3333, 0.1667, 0.1866], ["N", 0.5, 0.5, 0.1866], ["N", 0.6667, 0.8333, 0.1866], ["N", 0.5, 0.0, 0.1866], ["N", 0.6667, 0.3333, 0.1866], ["N", 0.8333, 0.6667, 0.1866], ["N", 0.8333, 0.1667, 0.1866], ["Ga", 0.0, 0.5, 0.2299], ["Ga", 0.1667, 0.8333, 0.2299], ["Ga", 0.0, 0.0, 0.2299], ["Ga", 0.1667, 0.3333, 0.2299], ["Ga", 0.3333, 0.6667, 0.2299], ["Ga", 0.3333, 0.1667, 0.2299], ["Ga", 0.5, 0.5, 0.2299], ["Ga", 0.6667, 0.8333, 0.2299], ["Ga", 0.5, 0.0, 0.2299], ["Ga", 0.6667, 0.3333, 0.2299], ["Ga", 0.8333, 0.6667, 0.2299], ["Ga", 0.8333, 0.1667, 0.2299], ["N", 0.1667, 0.6667, 0.2441], ["N", 0.3333, 1.0, 0.2441], ["N", 0.1667, 0.1667, 0.2441], ["N", 0.3333, 0.5, 0.2441], ["N", 0.5, 0.8333, 0.2441], ["N", 0.5, 0.3333, 0.2441], ["N", 0.6667, 0.6667, 0.2441], ["N", 0.8333, 1.0, 0.2441], ["N", 0.6667, 0.1667, 0.2441], ["N", 0.8333, 0.5, 0.2441], ["N", 0.0, 0.8333, 0.2441], ["N", 1.0, 0.3333, 0.2441], ["H", 0.3333, 1.0, 0.2667], ["H", 0.1667, 0.1667, 0.2667], ["H", 0.3333, 0.5, 0.2667], ["H", 0.5, 0.8333, 0.2667], ["H", 0.6667, 0.6667, 0.2667], ["H", 0.6667, 0.1667, 0.2667], ["H", 0.8333, 0.5, 0.2667], ["H", 0.0, 0.8333, 0.2667], ["H", 1.0, 0.3333, 0.2667], ["O", 0.8588, 0.137, 0.7096], ["O", 0.3008, 0.5448, 0.7124], ["O", 0.4465, 0.4455, 0.7361], ["O", 0.0215, 0.3858, 0.7118], ["O", 0.1672, 0.3097, 0.9569], ["Be", 0.708, 0.4313, 0.7325], ["O", 0.7359, 0.7494, 0.7569], ["O", 0.4409, 0.0367, 0.662], ["O", 0.1888, 0.3503, 0.6611], ["O", 0.9794, 0.8222, 0.9023], ["O", 0.8599, 0.1586, 0.9621], ["Be", 0.8236, 0.7334, 0.883], ["N", 0.022, 0.0663, 0.6615], ["O", 0.9783, 0.6608, 0.821], ["Be", 0.3735, 0.7042, 0.7727], ["O", 0.4809, 0.6692, 0.7575], ["Ta", 0.8325, 0.3002, 0.6873], ["Be", 0.4401, 0.5832, 0.7266], ["Ta", 0.7929, 0.2648, 0.932], ["O", 0.8798, 0.8586, 0.8566], ["Be", 0.4075, 0.1471, 0.6804], ["O", 0.2615, 0.7252, 0.7577], ["O", 0.2014, 0.8819, 0.8136], ["O", 0.9978, 0.0147, 0.966], ["O", 0.4498, 0.4283, 0.9573], ["O", 0.7396, 0.3657, 0.8089], ["O", 0.0084, 0.7454, 0.7634], ["O", 0.8758, 0.6963, 0.6618], ["Be", 0.525, 0.7815, 0.8646], ["Ta", 0.7283, 0.046, 0.7799], ["O", 0.1978, 0.6184, 0.9061], ["O", 0.9892, 0.458, 0.6623], ["Ta", 0.2483, 0.3097, 0.8019], ["Be", 0.6194, 0.7849, 0.7407], ["O", 0.3329, 0.2212, 0.7782], ["O", 0.6189, 0.3607, 0.8557], ["Ta", 0.6773, 0.8605, 0.9195], ["O", 0.1393, 0.9653, 0.736], ["O", 0.7173, 0.845, 0.6596], ["Be", 0.5061, 0.9713, 0.9292], ["O", 0.3378, 0.149, 0.9578], ["O", 0.152, 0.0875, 0.9168], ["O", 0.4104, 0.3132, 0.8951], ["Ta", 0.0069, 0.8751, 0.9425], ["Ta", 0.3089, 0.8012, 0.8903], ["O", 0.874, 0.7169, 0.9607], ["O", 0.3634, 0.3137, 0.8412], ["O", 0.6655, 0.072, 0.9211], ["O", 0.2551, 0.4077, 0.9074], ["Ta", 0.8123, 0.0529, 0.8516], ["Ta", 0.3337, 0.4358, 0.8672], ["Be", 0.0455, 0.8001, 0.7966], ["Be", 0.4499, 0.2638, 0.8602], ["Be", 0.9324, 0.089, 0.9473], ["O", 0.8027, 0.5891, 0.8711], ["Ta", 0.7001, 0.6598, 0.686], ["O", 0.417, 0.196, 0.7131], ["O", 0.6628, 0.8344, 0.9601], ["O", 0.1622, 0.8302, 0.6595], ["Be", 0.1206, 0.7608, 0.8355], ["O", 0.3091, 0.1836, 0.6622], ["N", 0.463, 0.6181, 0.8591], ["Be", 0.4487, 0.8706, 0.8197], ["O", 0.6477, 0.9338, 0.7483], ["O", 0.164, 0.7778, 0.8671], ["O", 0.7049, 0.7216, 0.9056], ["Be", 0.0231, 0.7305, 0.676], ["N", 0.717, 0.6463, 0.8125], ["O", 0.3169, 0.8981, 0.7084], ["O", 0.275, 0.595, 0.9616], ["Be", 0.3086, 0.9044, 0.6755], ["Be", 0.3295, 0.9985, 0.9477], ["Be", 0.8319, 0.826, 0.8211], ["O", 0.4313, 0.1193, 0.8443], ["O", 0.9906, 0.4635, 0.9583], ["Ta", 0.0462, 0.0083, 0.8804], ["O", 0.8805, 0.9907, 0.9192], ["Ta", 0.1415, 0.4693, 0.9341], ["N", 0.5707, 0.0303, 0.8036], ["O", 0.6728, 0.9027, 0.8733], ["O", 0.6972, 0.2951, 0.9627], ["Ta", 0.785, 0.5377, 0.8293], ["O", 0.7481, 0.3645, 0.9061], ["N", 0.758, 0.1875, 0.8532], ["O", 0.2834, 0.6507, 0.6593], ["O", 0.4515, 0.978, 0.9611], ["O", 0.9752, 0.3192, 0.915], ["N", 0.8016, 0.9764, 0.8121], ["Ta", 0.1781, 0.4929, 0.6829], ["O", 0.4811, 0.8184, 0.9135], ["Ta", 0.3208, 0.2545, 0.7368], ["O", 0.7244, 0.5462, 0.7107], ["Ta", 0.5991, 0.5755, 0.7755], ["O", 0.9598, 0.8825, 0.7973], ["Be", 0.2766, 0.0127, 0.834], ["O", 0.9939, 0.1409, 0.8688], ["O", 0.7109, 0.3232, 0.6613], ["Ta", 0.3185, 0.2879, 0.9328], ["Ta", 0.0128, 0.2447, 0.7436], ["O", 0.6561, 0.4535, 0.7633], ["O", 0.1667, 0.8765, 0.9593], ["O", 0.863, 0.2322, 0.7683], ["O", 0.1634, 0.2199, 0.7118], ["Be", 0.7122, 0.4363, 0.8833], ["Be", 0.1772, 0.1971, 0.6752], ["O", 0.5829, 0.7037, 0.7094], ["Ta", 0.173, 0.7962, 0.7346], ["O", 0.1815, 0.0349, 0.8556], ["Be", 0.3913, 0.5943, 0.8225], ["O", 0.0483, 0.6777, 0.7059], ["O", 0.8666, 0.8647, 0.7082], ["O", 0.4318, 0.8491, 0.8557], ["O", 0.7988, 0.1361, 0.6593], ["O", 0.4356, 0.5046, 0.8002], ["O", 0.3986, 0.7255, 0.8067], ["O", 0.2292, 0.4404, 0.8332], ["N", 0.9521, 0.0529, 0.7594], ["O", 0.3524, 0.9604, 0.9134], ["Be", 0.9697, 0.0318, 0.7967], ["O", 0.0889, 0.1532, 0.8134], ["Ta", 0.9468, 0.8815, 0.7489], ["Ta", 0.8565, 0.005, 0.6815], ["Ta", 0.6239, 0.1953, 0.8294], ["O", 0.7495, 0.3259, 0.7198], ["O", 0.5639, 0.5376, 0.66], ["N", 0.1792, 0.3435, 0.7654]]}, "definitions": "The barrier for holes is the channel's valence edge less the insulator's, and that for electrons is the insulator's conduction edge less the channel's. By our own rule, the glass's valence edge passes over one filled level for every 20 anions, which in oxides usually puts it 0.2 to 0.7 eV under the highest, and with nitrogen can put it further. Its conduction edge passes over up to as many empty levels that are spread over fewer than ten atoms.", "run_times": ["r²SCAN and HSE06 on the channel's crystal (4 atoms): 11 s on 16 vCPUs (Intel Xeon).", "melt, quench and vibrations of the glass with PET-MAD, 6 runs (112 atoms): 2,240 to 4,378 s each on 4 vCPUs (AMD EPYC).", "r²SCAN relaxation of the glass in the DFT code, 6 runs (112 atoms): 217 to 335 s each on 16 vCPUs (Intel Xeon).", "levels of the glass in the DFT code, once with HSE06 and twice with dielectric-dependent PBE0, 6 runs (112 atoms): 156 to 356 s each on 16 vCPUs (AMD EPYC, Intel Xeon).", "melt and quench of the insulator on the channel with PET-MAD, 10 runs (294 atoms): 914 to 3,107 s each on 16 vCPUs (AMD EPYC, Intel Xeon).", "r²SCAN relaxation of the stack in the DFT code, 10 runs (384 atoms): 375 to 1,155 s each on 16 vCPUs (AMD EPYC, Intel Xeon)."]}